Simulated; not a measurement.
{"formula": "BaPt", "space_group": "P6_3/mmc", "property": "surface energy and work function", "of": {"face": "(0 0 0 1)", "terminations": ["Pt, with Ba at 1.36 Å beneath it as cut", "Ba, with Pt at 1.36 Å beneath it as cut"]}, "method": {"name": "r²SCAN on a slab", "program": "dft", "known_error": "In our r²SCAN tests, work functions were 0.2 eV too low on average and up to 0.7 (37 faces of 16 crystals), and five elements' mean surface energies within 21% of measurement; compounds' are untested."}, "notes": ["Those differ slightly, which adds to the error of any difference between the runs, and can by itself fail a check.", "The surface stress is rough: in our test on one face of a metal, it went from 0.8 to 1.9 N/m with the mesh and the thickness.", "The cut breaks 13.4 Ba–Ba (4.01 Å), 13.4 Ba–Pt (3.24 Å) and 4.5 Pt–Pt (2.73 Å) bonds per nm², for the two new faces together.", "The slab's two sides differ, so its energy and stress are their means, and any pair of numbers is in the order of the terminations.", "The slab is bare and stoichiometric. A learned potential (PET-OMat) chose its cut and starting positions, from which r²SCAN relaxed it, with its middle held. A reconstruction may have been missed, and no other thickness was tried.", "The values leave out spin–orbit coupling."], "caution": "The crystal's structure or ground state is in some doubt; see the notes after the results.", "values": {"mean_surface_energy_J_per_m2": 0.8, "work_function_eV": [3.31, 1.95], "mean_tensile_surface_stress_averaged_over_directions_N_per_m": 0.7, "outer_atoms_move_out_from_slab_middle_A": [{"Pt": -0.21}, {"Ba": 0.07}]}, "structure": {"cell": {"a": 5.082, "c": 5.452}, "sites": [["Ba", "2c", "1/3", "2/3", 0.25], ["Pt", "2a", 0, 0, 0]], "relaxed_in": "r²SCAN", "starting_structure": "a measured one from the Crystallography Open Database", "slab": {"atoms": 12, "thickness_A": 16.4, "surface_cell": {"a": 5.08, "b": 5.08, "gamma": 120.0}}}, "ground_state": {"method": "r²SCAN", "program": "dft", "energy_above_hull_meV_per_atom": 0, "magnetic_order": "none"}, "notes_on_the_results": {"notes": ["Another cut of this face gives 0.77 J/m².", "The remaining notes are on the crystal's structure and ground state.", "Learned potentials relaxed some other structures of this formula and put them higher, and DFT didn't calculate them, so one may still be lower."]}, "run_times": {"this_property": ["The learned potential PET-OMat, first guess at the structure, which DFT may not use (4 atoms): 10 s on 4 vCPUs (AMD EPYC).", "The learned potential PET-OMat, screening and relaxations of candidate slabs, 3 runs (at most 112 atoms): from 24 s (1 face) to 84 s (13 faces) on 16 vCPUs (Intel Xeon), summing to 2.4 min.", "r²SCAN relaxation in a fixed cell, 5 runs (cell with vacuum, 4 steps): from 21 s (16 atoms, 56 k-points) to 62 s (40 atoms, 20 k-points) on 16 vCPUs (AMD EPYC), summing to 3.5 min.", "r²SCAN single point (16 atoms, 110 k-points, cell with vacuum): 35 s on 16 vCPUs (AMD EPYC).", "r²SCAN single point, 4 runs: from 19 s (4 atoms, 1,452 k-points) to 2.8 min (4 atoms, 2,299 k-points) on 4 vCPUs (AMD EPYC), summing to 5.1 min.", "r²SCAN single point, 5 runs: from 17 s (8 atoms, 924 k-points) to 1.8 min (40 atoms, 48 k-points, cell with vacuum) on 16 vCPUs (AMD EPYC), summing to 5.2 min.", "Together these used 3.5 vCPU-hours.", "These runs were for 5 cuts of its faces together."]}}